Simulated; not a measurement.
{"formula": "ZnIn2TeSe3", "space_group": "P1", "property": "band gap under pressure", "method": {"name": "r²SCAN+rVV10, from cells of slightly less and more volume with the shape and atoms relaxed, at 0 K", "program": "dft", "known_error": "In our tests of r²SCAN on nine mostly stiff crystals without moments, the gap's dE/d ln V was on average 1.0 eV from the measured one and its dE/dP 7 meV per GPa, though a soft crystal's error per GPa can be many times that."}, "notes": ["The slopes leave out spin–orbit coupling, which can change them.", "The remaining notes are on the crystal's structure and ground state.", "The gap in r²SCAN+rVV10 is typically 20 to 30% too narrow, by our tests."], "caution": "Some of these results are doubtful; see the notes after them.", "structure": {"cell": {"a": 5.817, "b": 5.836, "c": 7.105, "alpha": 113.3, "beta": 113.18, "gamma": 90.82}, "sites": [["Zn", "1a", 0, 0, 0], ["In", "1a", 0.2588, 0.7745, 0.5139], ["In", "1a", 0.4881, 0.5154, 0.0026], ["Te", "1a", 0.8619, 0.3536, 0.2822], ["Se", "1a", 0.0892, 0.1414, 0.7466], ["Se", "1a", 0.385, 0.9214, 0.26], ["Se", "1a", 0.6464, 0.6243, 0.7455]], "relaxed_in": "r²SCAN+rVV10", "starting_structure": "a calculated one from the Open Quantum Materials Database"}, "values": {"gap_slope_with_pressure_meV_per_GPa": 23.9, "gap_slope_with_log_volume_eV": -0.86, "least_direct_gap_slope_with_log_volume_eV": -0.86, "hydrostatic_bulk_modulus_GPa": 36.0}, "ground_state": {"method": "r²SCAN+rVV10", "program": "dft", "energy_above_hull_meV_per_atom": 9, "band_gap_eV": 1.24, "band_gap_with_spin_orbit_eV": 1.14, "magnetic_order": "none"}, "notes_on_the_results": {"notes": ["With 2% less and more volume (steps of 0.02 in ln V), and the shape and atoms relaxed, the pressure changes by +0.76 and −0.69 GPa, which is a bulk modulus of 36.0 GPa. Each 1% of volume changes a by 0.33%, b by 0.31% and c by 0.27%, and the angles too.", "The r²SCAN+rVV10 gap changes by +16 meV when squeezed and by −19 meV when stretched, so dE/d ln V is −0.86 eV and dE/dP is 23.9 meV per GPa.", "The gap stays direct, so the least direct gap has nearly the same slope.", "A slope of under 1 eV in the volume is within the method's error, so even its sign is unsure."]}, "run_times": {"this_property": ["r²SCAN+rVV10 relaxation in a fixed cell, 9 runs (7 atoms, 240 k-points): from 19 s (1 step) to 48 s (5 steps) on 16 vCPUs (AMD EPYC), summing to 5.5 min.", "r²SCAN+rVV10 single point with band energies, 3 runs (7 atoms, 4×4×4 k-mesh, bands at 96 k-points): 10 to 11 s each on 16 vCPUs (AMD EPYC), summing to 31 s.", "Together these used 97 vCPU-minutes."]}}